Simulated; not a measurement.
{"formula": "Ba3PuO6", "space_group": "P2_1/c", "property": "refractive index and optical absorption", "method": {"name": "r²SCAN by independent particles, moved to HSE06's gap, without excitons, local fields, phonons or spin–orbit coupling", "program": "dft", "known_error": "We have no test on magnets, and in our tests on 54 other crystals with direct gaps over 1.2 eV, it missed the refractive index measured below the gap by 3% on average."}, "notes": ["Spin–orbit coupling, which is left out, splits a partly filled f shell, and may change the gap and this spectrum markedly.", "The onsets share the error of HSE06's gap. We have no test on such magnets, and in our tests on four magnetic dioxides of actinides HSE06 missed the measured gap by 0.3 eV on average.", "The remaining notes are on the crystal's structure and ground state.", "A partly filled 5f shell has several states in r²SCAN, and a calculation can end in one that is up to 0.1 eV per atom above the lowest, with another gap and another ranking of the magnetic orders.", "r²SCAN puts the filled 5f levels of plutonium too high and the empty ones too low, so the real gap may be much wider than r²SCAN's, as it was by 1.5 to 2 eV in our tests of three dioxides.", "With spin–orbit coupling a gap in r²SCAN is usually too narrow, so it needn't be nearer the real one than the gap without.", "r²SCAN can choose the wrong magnetic order, or give one to a crystal that really has none."], "caution": "Some of these results are doubtful; see the notes after them.", "structure": {"cell": {"a": 6.284, "b": 6.474, "c": 10.919, "beta": 124.78}, "sites": [["Ba", "2a", 0, 0, 0], ["Ba", "4e", 0.256, 0.0419, 0.7464], ["Pu", "2d", 0.5, 0, 0.5], ["O", "4e", 0.1792, 0.0528, 0.2824], ["O", "4e", 0.2735, 0.6716, 0.0407], ["O", "4e", 0.3953, 0.239, 0.0676]], "relaxed_in": "r²SCAN", "starting_structure": "a guess, made by putting other elements into another crystal's structure, and relaxing or resizing it with learned potentials"}, "values": {"refractive_index_at_long_wavelengths": 1.99, "electronic_permittivity": 3.94, "refractive_index_at_589_nm": 2.04, "refractive_index_at_589_nm_by_polarisation": {"at 52° from a": 2.02, "at 17° from c": 2.04, "along b": 2.05}, "birefringence_at_long_wavelengths": 0.025, "birefringence_at_589_nm": 0.03, "abbe_number": 26, "onset_of_direct_absorption_at_1_per_μm_eV": 4.16, "onset_above_band_gap_eV": 1.29, "onset_of_direct_absorption_at_10_per_μm_eV": 4.22, "direct_absorption_at_589_nm_per_μm": 0, "efficiency_of_an_ideal_solar_cell_0.5_μm_thick_by_direct_absorption_percent": 1.4}, "ground_state": {"method": "r²SCAN", "program": "dft", "energy_above_hull_meV_per_atom": 0, "magnetic_order": "antiferromagnetic", "kind_of_order_is_decided_in_this_method": false}, "notes_on_the_results": {"notes": ["Every transition is moved up by 1.91 eV, which makes the least direct gap 2.87 eV, as in HSE06. That is also its band gap.", "The transition across r²SCAN's least direct gap is forbidden or nearly so: its Kane energy 2|p|²/m is under 0.01 eV. No transition at that point up to 3.0 eV higher has a mean Kane energy of 1 eV.", "Direct absorption that is under 1 per μm, but can still matter in a thick piece, begins at the least direct gap of 2.87 eV.", "Some polarisation reaches 1 per μm at 2.92 eV, but from 3.04 to 3.71 eV none does, and only at 4.19 eV do they all. The first polarisation lies at 7° from c and the last at 18° from a, 80° apart. In between, the strongest absorption falls back to 0.00 per μm, at 3.22 eV.", "Up to 10 eV, the mean ε₂, smoothed by 0.1 eV, has 5 peaks, of which the lowest in energy and the most prominent are 1.3 at 4.3 eV, 2.1 at 5.5 eV, 4.8 at 6.6 eV and 4.1 at 7.4 eV.", "Sunlight (AM1.5G) offers 2.6 mA/cm² above the band gap of 2.87 eV, of which a film 500 nm thick on a mirror, with no reflection at its front, absorbs 0.6. With only the radiative loss of a perfect absorber with that gap, a film's efficiency would be 1.4%. That is as uncertain as the absorption near the edge.", "The shift exceeds the gap that it corrects, so the strength of the absorption near the edge is uncertain. Where that absorption is strong, the index is uncertain too, even at long wavelengths. In a magnet one shift for all transitions is crude, and those within an ion's own shell, which colour many such crystals, are missing. With Pu, spin–orbit coupling could lower the edge by anything from almost nothing to about 1.2 eV, and no value from this spectrum is corrected for that. If p, d or f levels of Pu form a band edge, spin–orbit coupling mixes them, which can brighten a weak or forbidden transition, though not one that parity forbids, and can shrink the spread between polarisations. r²SCAN misplaces the f levels of Pu, so the transitions from or to them are unreliable.", "A weaker band lies below the main absorption, and the onset at 1 per μm may be either's.", "The remaining notes are on the crystal's structure and ground state.", "The ground state's moments on plutonium are the spins alone, without the orbital moments that spin–orbit coupling brings. The real moments on plutonium, and their order, may be quite different, or they may vanish.", "The magnetic order is undecided, since the lowest states are too close to rank with confidence.", "The gap depends on the order: in r²SCAN and on the same k-points, another state, with a net moment of 2.0 μB per formula unit, has a gap that is 0.06 eV narrower.", "The ground state's band edges weren't searched for again with spin–orbit coupling, so its gap with that may be too wide."]}, "run_times": {"this_property": ["HSE06 single point with band energies, 2 runs (40 atoms, 12 k-points, bands at 6 k-points, spin-polarised): 25 to 30 min each on 32 vCPUs (Intel Xeon).", "PBEsol+U single point, 2 runs (40 atoms, 9 k-points, spin-polarised): 99 s to 2.8 min each on 4 vCPUs (Intel Xeon).", "PBEsol+U search for the lowest filling of the orbitals (40 atoms, 9 k-points, spin-polarised, light settings): 8.8 min on 4 vCPUs (Intel Xeon).", "r²SCAN single point with independent-particle optics, 2 runs (40 atoms, 54 k-points, spin-polarised): 2.4 min (1 k-point for the optics, 162 empty bands) and 2.6 h (251 empty bands, k·p interpolation between the k-points) on 16 vCPUs.", "Together these used 72 vCPU-hours."]}}